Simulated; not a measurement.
{"formula": "SbSBr", "space_group": "Pnma", "property": "lattice thermal conductivity", "of": {"temperature_K": 600}, "method": {"name": "the phonons' Boltzmann equation with three-phonon, four-phonon and isotope scattering, and wave-like tunnelling between branches, on forces from r²SCAN+rVV10", "program": "The DFT code, phono3py 4.13 and FourPhonon 1.3, with our own scripts for the force constants", "known_error": "In our tests near 300 K, some in PBEsol, crystals that were too anharmonic for this method or had imaginary modes came out at 0.3 to 4 times the measured value."}, "notes": ["Wavevectors q are in the reciprocal axes of the conventional cell.", "The values leave out spin–orbit coupling.", "The remaining notes are on the crystal's structure and ground state.", "The gap in r²SCAN+rVV10 is typically 20 to 30% too narrow, by our tests."], "caution": "Some of these results are doubtful; see the notes after them.", "values": {"conductivity_W_per_m_K": null}, "structure": {"cell": {"a": 8.332, "b": 3.948, "c": 9.774}, "sites": [["Sb", "4c", 0.1199, 0.25, 0.1331], ["S", "4c", 0.339, 0.25, 0.4531], ["Br", "4c", 0.0129, 0.25, 0.6762]], "relaxed_in": "r²SCAN+rVV10", "starting_structure": "a measured one from the Crystallography Open Database"}, "ground_state": {"method": "r²SCAN+rVV10", "program": "dft", "energy_above_hull_meV_per_atom": 0, "magnetic_order": "none"}, "notes_on_the_results": {"notes": ["The conductivity isn't settled, since at 600 K the calculated widths of its phonons are on average 12.9% of their frequencies, and we trust this perturbation theory only up to 8%. Without four-phonon scattering, whose calculated rates are unsure once they are so high, the mean width would be 8.4%. The fitted force constants give no imaginary phonon.", "Much of the heat would pass by tunnelling between modes, which this method overestimates in a crystal of weakly bound layers, chains or molecules. The solution itself came to 0.70 W/(m K), as a mean over directions. That and the figures below may be far off, and count as no values. In our tests, crystals that were too anharmonic mostly came out at 0.4 to 0.9 times their measured conductivities, but CuI at 4 times. The force constants were fitted to the forces in 118 randomly displaced supercells, with Born charges found by perturbation theory with r²SCAN.", "By direction, the solution came to 0.29 W/(m K) along a, 1.42 along b and 0.39 along c. The lowest isn't settled, since much of it is tunnelling between modes, which this method overestimates across weakly bound layers or chains. The middle principal value, 0.39, may be too high, since 42% of it is tunnelling between modes, which this method overestimates across weakly bound chains or molecules.", "The heat capacity is 1.52 MJ/(m³ K). In displacements as large as classical thermal motion's, the cubic forces are 23% of the harmonic ones. The strongest bonds set that figure, which says little of a loosely held atom. Over all the modes, most of which carry little heat, the phonons' widths are on average 12.9% of their frequencies, and would be 8.4% without four-phonon scattering. Four-phonon collisions make 26% of the scattering of those that carry the heat.", "Half of the heat is carried by phonons below 40 cm⁻¹, and nine tenths below 104, in a spectrum that reaches 331 and whose widest gap runs from 274 to 316. Half is carried by free paths of over 4.4 nm, in modes that hold 2.8% of the heat capacity. Half is carried by phonons that are faster than 1.7 km/s, and half by those that live longer than 2.8 ps. These medians follow whichever modes still carry the heat, so more scattering can raise them.", "By frequency, in steps of 25 cm⁻¹ from zero, the shares of the heat are 29, 40, 13, 6, 4, 2, 0, 0 and 2%, with 3% above 225. By branch, counted from the lowest at each wavevector, the first 6 carry 19, 21, 18, 9, 5 and 3%, and the other 30 together 26%.", "These are the 8 modes with the largest shares of the heat on this mesh of 735 wavevectors, each with its number of equivalent wavevectors, its frequency, speed and lifetime, and their joint share: branch 3 at q = (0, 1/15, 1/7), ×4, 24 cm⁻¹, 3.3 km/s, 6.1 ps, 1.5%; branch 3 at q = (0, 1/15, 0), ×2, 21 cm⁻¹, 3.6 km/s, 7.9 ps, 1.5%; branch 2 at q = (1/7, 0, 0), ×2, 10 cm⁻¹, 1.7 km/s, 35 ps, 1.4%; branch 2 at q = (0, 0, 1/7), ×2, 9 cm⁻¹, 1.8 km/s, 37 ps, 1.4%; branch 2 at q = (1/7, 1/15, 1/7), ×8, 17 cm⁻¹, 1.8 km/s, 9.3 ps, 1.3%; branch 3 at q = (0, 0, 1/7), ×2, 13 cm⁻¹, 2.5 km/s, 16 ps, 1.2%; branch 3 at q = (1/7, 1/15, 0), ×4, 24 cm⁻¹, 3.1 km/s, 4.9 ps, 1.2%; branch 1 at q = (0, 1/15, 1/7), ×4, 13 cm⁻¹, 1.7 km/s, 17 ps, 1.1%. The modes nearest Γ also stand for the longer waves that the mesh misses, so their shares, and those of the lowest frequencies, depend on the mesh. The four-phonon rates are sampled at random, so the lifetime and share of a mode that is scattered mostly that way can be far off.", "It would be 33% higher without four-phonon scattering, the same with one isotope of each element, and 3% lower by relaxation times, which treat every collision as resisting the flow. Tunnelling between modes gives 29% of it, or 0.20 W/(m K), which is left out of the shares of the heat above. Our own correction for the longest sound waves, which phono3py's mesh samples poorly, gives 6% of the conductivity. In grains of 100 nm, whose walls scatter every phonon, it is 0.66 W/(m K), or 94% as much. That includes 0.20 W/(m K) of tunnelling, which was calculated again with the walls' scattering added to the modes' widths. Of the heat in those grains, tunnelling aside, half is carried below 42 cm⁻¹ and nine tenths below 108, and the lowest three branches carry 55%. Tunnelling isn't calculated again for the mean values without four-phonon scattering and with one isotope of each element, but is held at 0.20 W/(m K).", "By the fitted force constants, the lowest optical mode at Γ is 25 cm⁻¹, moving the atoms mostly along b, with 91% of its kinetic energy on Sb; and the lowest mode of the waves that double the cell, at q = (1/2, 0, 0), is 20 cm⁻¹, moving the atoms mostly along b, with 82% of its kinetic energy on Sb. Under 40 cm⁻¹ the fit can be off by tens of cm⁻¹, and can hide a weak instability. A mode can be low because its atoms are heavy, so these shares needn't show which atom is held most loosely.", "At 600 K its phonons are strongly damped. Heat then also shifts their frequencies, which is left out, and can change the value by a third or more.", "A separate calculation of its harmonic spectrum, by frozen waves, found no imaginary mode at its own wavevectors."]}, "run_times": {"this_property": ["Drawing of randomly displaced supercells: 2 s on 4 vCPUs (AMD EPYC).", "r²SCAN+rVV10 single point, 122 runs: from 6 s (36 atoms, 10 k-points) to 25 s (60 atoms, 10 k-points) on 16 vCPUs (AMD EPYC), summing to 25 min.", "r²SCAN DFPT permittivity and Born charges with their ground state (12 atoms, 60 k-points, further k-points of its own for the field's response): 17 s on 16 vCPUs (Intel Xeon).", "phono3py and FourPhonon, phonon Boltzmann transport with three-phonon scattering and randomly sampled four-phonon processes, after a fit of force constants to given forces (12 atoms, 735 three-phonon q-points): 2.9 min on 16 vCPUs (AMD EPYC).", "Together these used 7.4 vCPU-hours."]}}